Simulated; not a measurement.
{"material": "amorphous Y₀.₈Hf₀.₂O₁.₁₆N₀.₂₉ on GaN", "family": "amorphous insulators on GaN and silicon carbide", "design": {"channel": "GaN", "host": "Y", "guest": "Hf", "share": 0.2, "nitrogen": 0.2}, "what": "one periodic stack of amorphous Y₀.₈Hf₀.₂O₁.₁₆N₀.₂₉ and GaN(0001), with two interfaces", "formula": "Ga120Hf9Y34H18N134O57", "method": "Quenched from the melt with the learned potential PET-MAD, and partly relaxed in r²SCAN with the channel's inner planes held. The barriers use this stack's line-up, HSE06 edges for the channel, and dielectric-dependent PBE0 edges for the vibrating glass. The channel is two mirrored halves, whose backs are capped with hydrogen and face each other across a gap.", "check_against_measurements": {"summary": "Barriers for holes were compared with 18 photoemission values from three groups, mostly of simple oxides on GaN. A change of insulator within one group's values was 0.63 eV off, against 1.03 eV for predicting no change, but among the metal oxides alone it was hardly better than predicting no change. Barriers for electrons failed the same check (1.6 eV off, no better than no change), and oxynitrides, the interface's own dipole and the other properties are unchecked.", "properties": {"barrier for holes": {"bar": "missed, with an error in a change of 0.63 eV, where 0.5 was allowed and predicting no change gives 1.03", "least_change_taken_as_resolved": "0.65 eV"}}, "failed": {"barrier for electrons": "an error in a change of 1.63 eV, against a bar of 0.50 and 1.60 for predicting no change"}}, "known_limit": "Against 12 measured cases on GaN and SiC, ten of this method's conduction edges were within about 0.8 eV, as often high as low. MgO's was about 3 eV too low, and that of an oxide of Al and Ti 1.5 eV too high. So a change in the barrier for electrons between insulators was no better than predicting none.", "caveats": ["By our own rule, a cell is partly crystallised if its cations' strongest Bragg peak is over half a perfect crystal's. Glassy ones have 0.15 to 0.4 of it, and some lie between.", "The hybrid's gaps of these glasses can miss those of real films by about 2 eV either way. Silica's is 9.9 eV against a measured 8.9 (Afanas'ev and Stesmans, 2000), and MgO's barriers on GaN are 2.3 eV for holes and 0.1 for electrons, against a measured 1.2 and 2.8 (Supardan and colleagues, 2019)."], "quench_ps": 13.8, "partly_crystallised": false, "strongest_bragg_peak_of_the_cations": 0.399, "barriers_ev": {"electrons": 1.213, "holes": -0.113}, "r2scan_gap_at_one_k_point_ev": 1.655, "largest_force_left_ev_angstrom": 0.383, "structure_from_learned_potential": {"lattice_angstrom": [[9.567, 5.524, 0.0], [-9.567, 5.524, 0.0], [0.0, 0.0, 47.669]], "sites_fractional": [["Ga", 0.982, 0.4878, 0.5862], ["Ga", 0.1732, 0.8259, 0.5866], ["Ga", 0.9937, 0.9944, 0.5886], ["Ga", 0.1651, 0.3344, 0.5896], ["Ga", 0.33, 0.6615, 0.5881], ["Ga", 0.312, 0.1458, 0.592], ["Ga", 0.4959, 0.5004, 0.5932], ["Ga", 0.6585, 0.8399, 0.5879], ["Ga", 0.4999, 0.0068, 0.5919], ["Ga", 0.656, 0.3368, 0.592], ["Ga", 0.8337, 0.6685, 0.5887], ["Ga", 0.834, 0.165, 0.5768], ["N", 0.1578, 0.6516, 0.5743], ["N", 0.3344, 0.9974, 0.5746], ["N", 0.1579, 0.164, 0.5758], ["N", 0.3333, 0.4969, 0.5757], ["N", 0.491, 0.8358, 0.5751], ["N", 0.4855, 0.3254, 0.5787], ["N", 0.6646, 0.67, 0.5772], ["N", 0.8302, 0.9958, 0.5733], ["N", 0.6684, 0.1733, 0.5761], ["N", 0.8202, 0.4976, 0.5749], ["N", 0.0032, 0.8317, 0.5754], ["N", 0.001, 0.3325, 0.573], ["Ga", 0.1664, 0.6651, 0.5336], ["Ga", 0.3339, 0.0005, 0.5343], ["Ga", 0.1664, 0.1667, 0.5348], ["Ga", 0.3344, 0.4997, 0.5347], ["Ga", 0.4982, 0.8341, 0.5344], ["Ga", 0.4969, 0.3324, 0.5362], ["Ga", 0.6655, 0.666, 0.5352], ["Ga", 0.8333, 0.9963, 0.5322], ["Ga", 0.6627, 0.1675, 0.5336], ["Ga", 0.8307, 0.4995, 0.534], ["Ga", 0.0006, 0.8328, 0.5342], ["Ga", 0.0039, 0.3363, 0.5322], ["N", 0.0, 0.5, 0.5207], ["N", 0.1667, 0.8333, 0.5207], ["N", 0.0, 0.0, 0.5207], ["N", 0.1667, 0.3333, 0.5207], ["N", 0.3333, 0.6667, 0.5207], ["N", 0.3333, 0.1667, 0.5207], ["N", 0.5, 0.5, 0.5207], ["N", 0.6667, 0.8333, 0.5207], ["N", 0.5, 0.0, 0.5207], ["N", 0.6667, 0.3333, 0.5207], ["N", 0.8333, 0.6667, 0.5207], ["N", 0.8333, 0.1667, 0.5207], ["Ga", 0.0, 0.5, 0.4796], ["Ga", 0.1667, 0.8333, 0.4796], ["Ga", 0.0, 0.0, 0.4796], ["Ga", 0.1667, 0.3333, 0.4796], ["Ga", 0.3333, 0.6667, 0.4796], ["Ga", 0.3333, 0.1667, 0.4796], ["Ga", 0.5, 0.5, 0.4796], ["Ga", 0.6667, 0.8333, 0.4796], ["Ga", 0.5, 0.0, 0.4796], ["Ga", 0.6667, 0.3333, 0.4796], ["Ga", 0.8333, 0.6667, 0.4796], ["Ga", 0.8333, 0.1667, 0.4796], ["N", 0.1667, 0.6667, 0.4662], ["N", 0.3333, 1.0, 0.4662], ["N", 0.1667, 0.1667, 0.4662], ["N", 0.3333, 0.5, 0.4662], ["N", 0.5, 0.8333, 0.4662], ["N", 0.5, 0.3333, 0.4662], ["N", 0.6667, 0.6667, 0.4662], ["N", 0.8333, 1.0, 0.4662], ["N", 0.6667, 0.1667, 0.4662], ["N", 0.8333, 0.5, 0.4662], ["N", 0.0, 0.8333, 0.4662], ["N", 1.0, 0.3333, 0.4662], ["Ga", 0.1667, 0.6667, 0.4251], ["Ga", 0.3333, 1.0, 0.4251], ["Ga", 0.1667, 0.1667, 0.4251], ["Ga", 0.3333, 0.5, 0.4251], ["Ga", 0.5, 0.8333, 0.4251], ["Ga", 0.5, 0.3333, 0.4251], ["Ga", 0.6667, 0.6667, 0.4251], ["Ga", 0.8333, 1.0, 0.4251], ["Ga", 0.6667, 0.1667, 0.4251], ["Ga", 0.8333, 0.5, 0.4251], ["Ga", 0.0, 0.8333, 0.4251], ["Ga", 1.0, 0.3333, 0.4251], ["N", 0.0, 0.5, 0.4117], ["N", 0.1667, 0.8333, 0.4117], ["N", 0.0, 0.0, 0.4117], ["N", 0.1667, 0.3333, 0.4117], ["N", 0.3333, 0.6667, 0.4117], ["N", 0.3333, 0.1667, 0.4117], ["N", 0.5, 0.5, 0.4117], ["N", 0.6667, 0.8333, 0.4117], ["N", 0.5, 0.0, 0.4117], ["N", 0.6667, 0.3333, 0.4117], ["N", 0.8333, 0.6667, 0.4117], ["N", 0.8333, 0.1667, 0.4117], ["Ga", 0.0, 0.5, 0.3707], ["Ga", 0.1667, 0.8333, 0.3707], ["Ga", 0.0, 0.0, 0.3707], ["Ga", 0.1667, 0.3333, 0.3707], ["Ga", 0.3333, 0.6667, 0.3707], ["Ga", 0.3333, 0.1667, 0.3707], ["Ga", 0.5, 0.5, 0.3707], ["Ga", 0.6667, 0.8333, 0.3707], ["Ga", 0.5, 0.0, 0.3707], ["Ga", 0.6667, 0.3333, 0.3707], ["Ga", 0.8333, 0.6667, 0.3707], ["Ga", 0.8333, 0.1667, 0.3707], ["N", 0.1667, 0.6667, 0.3572], ["N", 0.3333, 1.0, 0.3572], ["N", 0.1667, 0.1667, 0.3572], ["N", 0.3333, 0.5, 0.3572], ["N", 0.5, 0.8333, 0.3572], ["N", 0.5, 0.3333, 0.3572], ["N", 0.6667, 0.6667, 0.3572], ["N", 0.8333, 1.0, 0.3572], ["N", 0.6667, 0.1667, 0.3572], ["N", 0.8333, 0.5, 0.3572], ["N", 0.0, 0.8333, 0.3572], ["N", 1.0, 0.3333, 0.3572], ["H", 0.3333, 1.0, 0.3358], ["H", 0.1667, 0.1667, 0.3358], ["H", 0.3333, 0.5, 0.3358], ["H", 0.5, 0.8333, 0.3358], ["H", 0.6667, 0.6667, 0.3358], ["H", 0.6667, 0.1667, 0.3358], ["H", 0.8333, 0.5, 0.3358], ["H", 0.0, 0.8333, 0.3358], ["H", 1.0, 0.3333, 0.3358], ["Ga", 0.9983, 0.5014, 0.9962], ["Ga", 0.1749, 0.8567, 0.9997], ["Ga", 0.0205, 0.0028, 0.001], ["Ga", 0.1732, 0.3368, 0.9988], ["Ga", 0.338, 0.6755, 0.0057], ["Ga", 0.3164, 0.1481, 0.0031], ["Ga", 0.5025, 0.5025, 0.0007], ["Ga", 0.6804, 0.8433, 0.0002], ["Ga", 0.4991, 0.9951, 0.9988], ["Ga", 0.6538, 0.3249, 0.9968], ["Ga", 0.837, 0.6672, 0.9991], ["Ga", 0.8466, 0.1728, 0.9994], ["N", 0.1669, 0.6753, 0.0098], ["N", 0.3437, 0.0013, 0.0166], ["N", 0.1679, 0.1768, 0.0161], ["N", 0.3357, 0.5061, 0.0133], ["N", 0.5097, 0.8357, 0.0141], ["N", 0.4901, 0.3263, 0.0126], ["N", 0.6706, 0.6696, 0.013], ["N", 0.8484, 0.0063, 0.0133], ["N", 0.6701, 0.1647, 0.0106], ["N", 0.8281, 0.4931, 0.0112], ["N", 0.9983, 0.8277, 0.0152], ["N", 0.0097, 0.3446, 0.0126], ["Ga", 0.1643, 0.6674, 0.0539], ["Ga", 0.3347, 0.9998, 0.056], ["Ga", 0.1663, 0.168, 0.0558], ["Ga", 0.3332, 0.4989, 0.0549], ["Ga", 0.5028, 0.8354, 0.0552], ["Ga", 0.4991, 0.3319, 0.0541], ["Ga", 0.668, 0.6676, 0.0541], ["Ga", 0.836, 0.0014, 0.0543], ["Ga", 0.6671, 0.1667, 0.0531], ["Ga", 0.8323, 0.4987, 0.0531], ["Ga", 0.999, 0.8323, 0.0551], ["Ga", 0.0017, 0.3352, 0.0537], ["N", 0.0, 0.5, 0.0679], ["N", 0.1667, 0.8333, 0.0679], ["N", 0.0, 0.0, 0.0679], ["N", 0.1667, 0.3333, 0.0679], ["N", 0.3333, 0.6667, 0.0679], ["N", 0.3333, 0.1667, 0.0679], ["N", 0.5, 0.5, 0.0679], ["N", 0.6667, 0.8333, 0.0679], ["N", 0.5, 0.0, 0.0679], ["N", 0.6667, 0.3333, 0.0679], ["N", 0.8333, 0.6667, 0.0679], ["N", 0.8333, 0.1667, 0.0679], ["Ga", 0.0, 0.5, 0.109], ["Ga", 0.1667, 0.8333, 0.109], ["Ga", 0.0, 0.0, 0.109], ["Ga", 0.1667, 0.3333, 0.109], ["Ga", 0.3333, 0.6667, 0.109], ["Ga", 0.3333, 0.1667, 0.109], ["Ga", 0.5, 0.5, 0.109], ["Ga", 0.6667, 0.8333, 0.109], ["Ga", 0.5, 0.0, 0.109], ["Ga", 0.6667, 0.3333, 0.109], ["Ga", 0.8333, 0.6667, 0.109], ["Ga", 0.8333, 0.1667, 0.109], ["N", 0.1667, 0.6667, 0.1224], ["N", 0.3333, 1.0, 0.1224], ["N", 0.1667, 0.1667, 0.1224], ["N", 0.3333, 0.5, 0.1224], ["N", 0.5, 0.8333, 0.1224], ["N", 0.5, 0.3333, 0.1224], ["N", 0.6667, 0.6667, 0.1224], ["N", 0.8333, 1.0, 0.1224], ["N", 0.6667, 0.1667, 0.1224], ["N", 0.8333, 0.5, 0.1224], ["N", 0.0, 0.8333, 0.1224], ["N", 1.0, 0.3333, 0.1224], ["Ga", 0.1667, 0.6667, 0.1634], ["Ga", 0.3333, 1.0, 0.1634], ["Ga", 0.1667, 0.1667, 0.1634], ["Ga", 0.3333, 0.5, 0.1634], ["Ga", 0.5, 0.8333, 0.1634], ["Ga", 0.5, 0.3333, 0.1634], ["Ga", 0.6667, 0.6667, 0.1634], ["Ga", 0.8333, 1.0, 0.1634], ["Ga", 0.6667, 0.1667, 0.1634], ["Ga", 0.8333, 0.5, 0.1634], ["Ga", 0.0, 0.8333, 0.1634], ["Ga", 1.0, 0.3333, 0.1634], ["N", 0.0, 0.5, 0.1769], ["N", 0.1667, 0.8333, 0.1769], ["N", 0.0, 0.0, 0.1769], ["N", 0.1667, 0.3333, 0.1769], ["N", 0.3333, 0.6667, 0.1769], ["N", 0.3333, 0.1667, 0.1769], ["N", 0.5, 0.5, 0.1769], ["N", 0.6667, 0.8333, 0.1769], ["N", 0.5, 0.0, 0.1769], ["N", 0.6667, 0.3333, 0.1769], ["N", 0.8333, 0.6667, 0.1769], ["N", 0.8333, 0.1667, 0.1769], ["Ga", 0.0, 0.5, 0.2179], ["Ga", 0.1667, 0.8333, 0.2179], ["Ga", 0.0, 0.0, 0.2179], ["Ga", 0.1667, 0.3333, 0.2179], ["Ga", 0.3333, 0.6667, 0.2179], ["Ga", 0.3333, 0.1667, 0.2179], ["Ga", 0.5, 0.5, 0.2179], ["Ga", 0.6667, 0.8333, 0.2179], ["Ga", 0.5, 0.0, 0.2179], ["Ga", 0.6667, 0.3333, 0.2179], ["Ga", 0.8333, 0.6667, 0.2179], ["Ga", 0.8333, 0.1667, 0.2179], ["N", 0.1667, 0.6667, 0.2314], ["N", 0.3333, 1.0, 0.2314], ["N", 0.1667, 0.1667, 0.2314], ["N", 0.3333, 0.5, 0.2314], ["N", 0.5, 0.8333, 0.2314], ["N", 0.5, 0.3333, 0.2314], ["N", 0.6667, 0.6667, 0.2314], ["N", 0.8333, 1.0, 0.2314], ["N", 0.6667, 0.1667, 0.2314], ["N", 0.8333, 0.5, 0.2314], ["N", 0.0, 0.8333, 0.2314], ["N", 1.0, 0.3333, 0.2314], ["H", 0.3333, 1.0, 0.2528], ["H", 0.1667, 0.1667, 0.2528], ["H", 0.3333, 0.5, 0.2528], ["H", 0.5, 0.8333, 0.2528], ["H", 0.6667, 0.6667, 0.2528], ["H", 0.6667, 0.1667, 0.2528], ["H", 0.8333, 0.5, 0.2528], ["H", 0.0, 0.8333, 0.2528], ["H", 1.0, 0.3333, 0.2528], ["Y", 0.0831, 0.1313, 0.8767], ["Y", 0.6106, 0.6848, 0.8213], ["O", 0.9348, 0.1216, 0.6818], ["O", 0.1006, 0.9787, 0.7449], ["Y", 0.0945, 0.9011, 0.9329], ["O", 0.5177, 0.5334, 0.6315], ["O", 0.077, 0.7855, 0.7875], ["O", 0.087, 0.205, 0.7298], ["Y", 0.4528, 0.8808, 0.9235], ["Y", 0.1222, 0.5594, 0.6451], ["Y", 0.418, 0.5566, 0.8824], ["O", 0.6512, 0.0563, 0.7468], ["Y", 0.1125, 0.1566, 0.6516], ["Hf", 0.6851, 0.9105, 0.7671], ["Y", 0.3857, 0.5427, 0.7654], ["N", 0.8864, 0.923, 0.7983], ["N", 0.5066, 0.0846, 0.8739], ["O", 0.2029, 0.5173, 0.8903], ["Y", 0.616, 0.6841, 0.7159], ["O", 0.832, 0.683, 0.8349], ["O", 0.362, 0.9302, 0.6835], ["O", 0.4251, 0.9247, 0.9648], ["N", 0.3833, 0.499, 0.8288], ["O", 0.0571, 0.2103, 0.8278], ["Y", 0.7617, 0.2541, 0.7692], ["O", 0.906, 0.9129, 0.9185], ["O", 0.6758, 0.0268, 0.9146], ["O", 0.2924, 0.8594, 0.8465], ["Y", 0.653, 0.6824, 0.9393], ["N", 0.1735, 0.009, 0.9743], ["Y", 0.152, 0.668, 0.8735], ["O", 0.6367, 0.6676, 0.7744], ["Y", 0.0678, 0.1409, 0.7766], ["O", 0.7104, 0.6134, 0.6833], ["O", 0.4818, 0.7019, 0.9183], ["N", 0.0639, 0.9445, 0.6811], ["O", 0.9304, 0.4282, 0.6234], ["N", 0.0003, 0.5155, 0.8422], ["O", 0.7548, 0.3568, 0.8958], ["Y", 0.4568, 0.9275, 0.7245], ["O", 0.8348, 0.4751, 0.7875], ["Y", 0.0412, 0.8849, 0.8228], ["Hf", 0.506, 0.9935, 0.8305], ["Hf", 0.8228, 0.4998, 0.8278], ["N", 0.4162, 0.4831, 0.7217], ["N", 0.2294, 0.8371, 0.9071], ["O", 0.1474, 0.3392, 0.628], ["Y", 0.3732, 0.4923, 0.6723], ["O", 0.7211, 0.1535, 0.834], ["O", 0.2108, 0.3336, 0.9602], ["Y", 0.4573, 0.8429, 0.65], ["Y", 0.766, 0.1794, 0.8811], ["N", 0.8084, 0.8885, 0.7357], ["O", 0.9521, 0.6685, 0.7338], ["Y", 0.3768, 0.2912, 0.8173], ["O", 0.1738, 0.7823, 0.6244], ["O", 0.0294, 0.6718, 0.6697], ["O", 0.6163, 0.7126, 0.8656], ["Y", 0.3773, 0.2914, 0.9432], ["Y", 0.0512, 0.5916, 0.7645], ["Hf", 0.2635, 0.9742, 0.7702], ["Y", 0.1501, 0.4388, 0.8247], ["O", 0.5041, 0.7765, 0.7469], ["O", 0.8595, 0.9986, 0.8617], ["O", 0.6549, 0.3384, 0.6319], ["N", 0.9682, 0.205, 0.905], ["O", 0.3926, 0.0983, 0.7394], ["N", 0.2361, 0.0661, 0.6284], ["Y", 0.0845, 0.3847, 0.9324], ["Y", 0.5531, 0.3139, 0.8777], ["O", 0.6076, 0.3823, 0.8345], ["O", 0.5069, 0.5033, 0.9625], ["O", 0.8574, 0.6816, 0.6284], ["O", 0.8492, 0.6767, 0.9605], ["O", 0.3287, 0.6502, 0.6272], ["O", 0.8143, 0.3219, 0.6782], ["Y", 0.6912, 0.7337, 0.6473], ["O", 0.4394, 0.0496, 0.7977], ["O", 0.928, 0.381, 0.7429], ["O", 0.753, 0.61, 0.9072], ["O", 0.611, 0.3177, 0.9584], ["Hf", 0.9759, 0.0124, 0.7115], ["N", 0.5319, 0.7371, 0.6791], ["Y", 0.4078, 0.1267, 0.657], ["O", 0.2507, 0.8099, 0.745], ["Hf", 0.2937, 0.9994, 0.878], ["O", 0.8623, 0.1424, 0.7829], ["O", 0.2014, 0.0694, 0.7999], ["O", 0.0666, 0.9158, 0.8684], ["Hf", 0.8285, 0.0452, 0.8228], ["O", 0.9882, 0.4896, 0.9565], ["Y", 0.7569, 0.2105, 0.64], ["Y", 0.3196, 0.2579, 0.7264], ["O", 0.4465, 0.398, 0.9042], ["O", 0.1652, 0.4732, 0.682], ["Y", 0.9831, 0.3185, 0.7045], ["O", 0.9048, 0.1917, 0.9625], ["N", 0.5289, 0.0532, 0.6306], ["O", 0.3116, 0.1854, 0.8579], ["O", 0.7083, 0.8767, 0.962], ["Hf", 0.0554, 0.8533, 0.6423], ["Y", 0.7955, 0.4754, 0.936], ["Y", 0.8755, 0.7636, 0.7638], ["O", 0.6521, 0.8809, 0.6251], ["Hf", 0.8409, 0.0448, 0.9333], ["O", 0.3048, 0.3124, 0.7733], ["Y", 0.8023, 0.5101, 0.6623], ["Y", 0.1184, 0.808, 0.7069], ["N", 0.6099, 0.8936, 0.8115], ["Y", 0.8251, 0.7828, 0.8783], ["O", 0.9529, 0.959, 0.6268], ["O", 0.1835, 0.5127, 0.7821], ["O", 0.3166, 0.2598, 0.678], ["O", 0.2341, 0.1014, 0.9117]]}, "structure_after_r2scan": {"lattice_angstrom": [[9.567, 5.524, 0.0], [-9.567, 5.524, 0.0], [0.0, 0.0, 47.669]], "sites_fractional": [["Ga", 0.9834, 0.4881, 0.5864], ["Ga", 0.1736, 0.8264, 0.587], ["Ga", 0.9944, 0.9956, 0.5883], ["Ga", 0.1667, 0.3347, 0.5894], ["Ga", 0.3311, 0.6623, 0.5884], ["Ga", 0.3121, 0.146, 0.5924], ["Ga", 0.497, 0.5012, 0.5931], ["Ga", 0.6587, 0.84, 0.588], ["Ga", 0.5018, 0.009, 0.5924], ["Ga", 0.6574, 0.3374, 0.5921], ["Ga", 0.8343, 0.6692, 0.5888], ["Ga", 0.8345, 0.1657, 0.5775], ["N", 0.1586, 0.6523, 0.5744], ["N", 0.3349, 0.9977, 0.5749], ["N", 0.1591, 0.1643, 0.5755], ["N", 0.3345, 0.4983, 0.5755], ["N", 0.4916, 0.8365, 0.5751], ["N", 0.4869, 0.3263, 0.5787], ["N", 0.6656, 0.6706, 0.5769], ["N", 0.8303, 0.9966, 0.5733], ["N", 0.6693, 0.1744, 0.5759], ["N", 0.8219, 0.4985, 0.575], ["N", 0.0038, 0.8324, 0.5753], ["N", 0.0016, 0.3327, 0.5731], ["Ga", 0.1665, 0.6651, 0.5339], ["Ga", 0.3341, 0.0007, 0.5346], ["Ga", 0.1668, 0.1668, 0.5349], ["Ga", 0.3346, 0.5, 0.5348], ["Ga", 0.498, 0.8342, 0.5346], ["Ga", 0.4968, 0.3323, 0.5364], ["Ga", 0.6657, 0.6661, 0.5353], ["Ga", 0.8333, 0.9966, 0.5325], ["Ga", 0.6629, 0.1676, 0.5339], ["Ga", 0.8307, 0.4997, 0.5342], ["Ga", 0.0007, 0.8328, 0.5344], ["Ga", 0.0038, 0.3361, 0.5325], ["N", 0.0, 0.5, 0.5207], ["N", 0.1667, 0.8333, 0.5207], ["N", 0.0, 0.0, 0.5207], ["N", 0.1667, 0.3333, 0.5207], ["N", 0.3333, 0.6667, 0.5207], ["N", 0.3333, 0.1667, 0.5207], ["N", 0.5, 0.5, 0.5207], ["N", 0.6667, 0.8333, 0.5207], ["N", 0.5, 0.0, 0.5207], ["N", 0.6667, 0.3333, 0.5207], ["N", 0.8333, 0.6667, 0.5207], ["N", 0.8333, 0.1667, 0.5207], ["Ga", 0.0, 0.5, 0.4796], ["Ga", 0.1667, 0.8333, 0.4796], ["Ga", 0.0, 0.0, 0.4796], ["Ga", 0.1667, 0.3333, 0.4796], ["Ga", 0.3333, 0.6667, 0.4796], ["Ga", 0.3333, 0.1667, 0.4796], ["Ga", 0.5, 0.5, 0.4796], ["Ga", 0.6667, 0.8333, 0.4796], ["Ga", 0.5, 0.0, 0.4796], ["Ga", 0.6667, 0.3333, 0.4796], ["Ga", 0.8333, 0.6667, 0.4796], ["Ga", 0.8333, 0.1667, 0.4796], ["N", 0.1667, 0.6667, 0.4662], ["N", 0.3333, 1.0, 0.4662], ["N", 0.1667, 0.1667, 0.4662], ["N", 0.3333, 0.5, 0.4662], ["N", 0.5, 0.8333, 0.4662], ["N", 0.5, 0.3333, 0.4662], ["N", 0.6667, 0.6667, 0.4662], ["N", 0.8333, 1.0, 0.4662], ["N", 0.6667, 0.1667, 0.4662], ["N", 0.8333, 0.5, 0.4662], ["N", 0.0, 0.8333, 0.4662], ["N", 1.0, 0.3333, 0.4662], ["Ga", 0.1667, 0.6667, 0.4251], ["Ga", 0.3333, 1.0, 0.4251], ["Ga", 0.1667, 0.1667, 0.4251], ["Ga", 0.3333, 0.5, 0.4251], ["Ga", 0.5, 0.8333, 0.4251], ["Ga", 0.5, 0.3333, 0.4251], ["Ga", 0.6667, 0.6667, 0.4251], ["Ga", 0.8333, 1.0, 0.4251], ["Ga", 0.6667, 0.1667, 0.4251], ["Ga", 0.8333, 0.5, 0.4251], ["Ga", 0.0, 0.8333, 0.4251], ["Ga", 1.0, 0.3333, 0.4251], ["N", 0.0, 0.5, 0.4117], ["N", 0.1667, 0.8333, 0.4117], ["N", 0.0, 0.0, 0.4117], ["N", 0.1667, 0.3333, 0.4117], ["N", 0.3333, 0.6667, 0.4117], ["N", 0.3333, 0.1667, 0.4117], ["N", 0.5, 0.5, 0.4117], ["N", 0.6667, 0.8333, 0.4117], ["N", 0.5, 0.0, 0.4117], ["N", 0.6667, 0.3333, 0.4117], ["N", 0.8333, 0.6667, 0.4117], ["N", 0.8333, 0.1667, 0.4117], ["Ga", 0.0, 0.5, 0.3707], ["Ga", 0.1667, 0.8333, 0.3707], ["Ga", 0.0, 0.0, 0.3707], ["Ga", 0.1667, 0.3333, 0.3707], ["Ga", 0.3333, 0.6667, 0.3707], ["Ga", 0.3333, 0.1667, 0.3707], ["Ga", 0.5, 0.5, 0.3707], ["Ga", 0.6667, 0.8333, 0.3707], ["Ga", 0.5, 0.0, 0.3707], ["Ga", 0.6667, 0.3333, 0.3707], ["Ga", 0.8333, 0.6667, 0.3707], ["Ga", 0.8333, 0.1667, 0.3707], ["N", 0.1667, 0.6667, 0.3572], ["N", 0.3333, 1.0, 0.3572], ["N", 0.1667, 0.1667, 0.3572], ["N", 0.3333, 0.5, 0.3572], ["N", 0.5, 0.8333, 0.3572], ["N", 0.5, 0.3333, 0.3572], ["N", 0.6667, 0.6667, 0.3572], ["N", 0.8333, 1.0, 0.3572], ["N", 0.6667, 0.1667, 0.3572], ["N", 0.8333, 0.5, 0.3572], ["N", 0.0, 0.8333, 0.3572], ["N", 1.0, 0.3333, 0.3572], ["H", 0.3333, 1.0, 0.3358], ["H", 0.1667, 0.1667, 0.3358], ["H", 0.3333, 0.5, 0.3358], ["H", 0.5, 0.8333, 0.3358], ["H", 0.6667, 0.6667, 0.3358], ["H", 0.6667, 0.1667, 0.3358], ["H", 0.8333, 0.5, 0.3358], ["H", 0.0, 0.8333, 0.3358], ["H", 1.0, 0.3333, 0.3358], ["Ga", 0.9997, 0.5014, 0.9972], ["Ga", 0.1737, 0.8531, 0.9999], ["Ga", 0.0227, 0.0045, 0.0006], ["Ga", 0.1733, 0.3406, 0.9983], ["Ga", 0.344, 0.6931, 0.0001], ["Ga", 0.3176, 0.1484, 0.0027], ["Ga", 0.5, 0.5006, 0.0002], ["Ga", 0.6812, 0.8406, 0.0006], ["Ga", 0.4969, 0.9857, 0.0016], ["Ga", 0.6522, 0.3218, 0.9977], ["Ga", 0.838, 0.6686, 0.9987], ["Ga", 0.8447, 0.1704, 0.9993], ["N", 0.1653, 0.674, 0.011], ["N", 0.3431, 0.0003, 0.0164], ["N", 0.1701, 0.1794, 0.0156], ["N", 0.3363, 0.5136, 0.0114], ["N", 0.5168, 0.8351, 0.0163], ["N", 0.4898, 0.3258, 0.0129], ["N", 0.6706, 0.6667, 0.0127], ["N", 0.8497, 0.0057, 0.0129], ["N", 0.6678, 0.1609, 0.0109], ["N", 0.8277, 0.4933, 0.0111], ["N", 0.9988, 0.8294, 0.015], ["N", 0.0073, 0.3415, 0.0126], ["Ga", 0.1657, 0.6674, 0.0534], ["Ga", 0.3344, 0.9998, 0.0561], ["Ga", 0.1665, 0.1687, 0.0555], ["Ga", 0.3334, 0.5019, 0.0534], ["Ga", 0.502, 0.8332, 0.0559], ["Ga", 0.4986, 0.3322, 0.0541], ["Ga", 0.6677, 0.6672, 0.0539], ["Ga", 0.8359, 0.0009, 0.054], ["Ga", 0.6668, 0.166, 0.0534], ["Ga", 0.8325, 0.4991, 0.053], ["Ga", 0.9991, 0.8323, 0.055], ["Ga", 0.0018, 0.335, 0.0537], ["N", 0.0, 0.5, 0.0679], ["N", 0.1667, 0.8333, 0.0679], ["N", 0.0, 0.0, 0.0679], ["N", 0.1667, 0.3333, 0.0679], ["N", 0.3333, 0.6667, 0.0679], ["N", 0.3333, 0.1667, 0.0679], ["N", 0.5, 0.5, 0.0679], ["N", 0.6667, 0.8333, 0.0679], ["N", 0.5, 0.0, 0.0679], ["N", 0.6667, 0.3333, 0.0679], ["N", 0.8333, 0.6667, 0.0679], ["N", 0.8333, 0.1667, 0.0679], ["Ga", 0.0, 0.5, 0.109], ["Ga", 0.1667, 0.8333, 0.109], ["Ga", 0.0, 0.0, 0.109], ["Ga", 0.1667, 0.3333, 0.109], ["Ga", 0.3333, 0.6667, 0.109], ["Ga", 0.3333, 0.1667, 0.109], ["Ga", 0.5, 0.5, 0.109], ["Ga", 0.6667, 0.8333, 0.109], ["Ga", 0.5, 0.0, 0.109], ["Ga", 0.6667, 0.3333, 0.109], ["Ga", 0.8333, 0.6667, 0.109], ["Ga", 0.8333, 0.1667, 0.109], ["N", 0.1667, 0.6667, 0.1224], ["N", 0.3333, 1.0, 0.1224], ["N", 0.1667, 0.1667, 0.1224], ["N", 0.3333, 0.5, 0.1224], ["N", 0.5, 0.8333, 0.1224], ["N", 0.5, 0.3333, 0.1224], ["N", 0.6667, 0.6667, 0.1224], ["N", 0.8333, 1.0, 0.1224], ["N", 0.6667, 0.1667, 0.1224], ["N", 0.8333, 0.5, 0.1224], ["N", 0.0, 0.8333, 0.1224], ["N", 1.0, 0.3333, 0.1224], ["Ga", 0.1667, 0.6667, 0.1634], ["Ga", 0.3333, 1.0, 0.1634], ["Ga", 0.1667, 0.1667, 0.1634], ["Ga", 0.3333, 0.5, 0.1634], ["Ga", 0.5, 0.8333, 0.1634], ["Ga", 0.5, 0.3333, 0.1634], ["Ga", 0.6667, 0.6667, 0.1634], ["Ga", 0.8333, 1.0, 0.1634], ["Ga", 0.6667, 0.1667, 0.1634], ["Ga", 0.8333, 0.5, 0.1634], ["Ga", 0.0, 0.8333, 0.1634], ["Ga", 1.0, 0.3333, 0.1634], ["N", 0.0, 0.5, 0.1769], ["N", 0.1667, 0.8333, 0.1769], ["N", 0.0, 0.0, 0.1769], ["N", 0.1667, 0.3333, 0.1769], ["N", 0.3333, 0.6667, 0.1769], ["N", 0.3333, 0.1667, 0.1769], ["N", 0.5, 0.5, 0.1769], ["N", 0.6667, 0.8333, 0.1769], ["N", 0.5, 0.0, 0.1769], ["N", 0.6667, 0.3333, 0.1769], ["N", 0.8333, 0.6667, 0.1769], ["N", 0.8333, 0.1667, 0.1769], ["Ga", 0.0, 0.5, 0.2179], ["Ga", 0.1667, 0.8333, 0.2179], ["Ga", 0.0, 0.0, 0.2179], ["Ga", 0.1667, 0.3333, 0.2179], ["Ga", 0.3333, 0.6667, 0.2179], ["Ga", 0.3333, 0.1667, 0.2179], ["Ga", 0.5, 0.5, 0.2179], ["Ga", 0.6667, 0.8333, 0.2179], ["Ga", 0.5, 0.0, 0.2179], ["Ga", 0.6667, 0.3333, 0.2179], ["Ga", 0.8333, 0.6667, 0.2179], ["Ga", 0.8333, 0.1667, 0.2179], ["N", 0.1667, 0.6667, 0.2314], ["N", 0.3333, 1.0, 0.2314], ["N", 0.1667, 0.1667, 0.2314], ["N", 0.3333, 0.5, 0.2314], ["N", 0.5, 0.8333, 0.2314], ["N", 0.5, 0.3333, 0.2314], ["N", 0.6667, 0.6667, 0.2314], ["N", 0.8333, 1.0, 0.2314], ["N", 0.6667, 0.1667, 0.2314], ["N", 0.8333, 0.5, 0.2314], ["N", 0.0, 0.8333, 0.2314], ["N", 1.0, 0.3333, 0.2314], ["H", 0.3333, 1.0, 0.2528], ["H", 0.1667, 0.1667, 0.2528], ["H", 0.3333, 0.5, 0.2528], ["H", 0.5, 0.8333, 0.2528], ["H", 0.6667, 0.6667, 0.2528], ["H", 0.6667, 0.1667, 0.2528], ["H", 0.8333, 0.5, 0.2528], ["H", 0.0, 0.8333, 0.2528], ["H", 1.0, 0.3333, 0.2528], ["Y", 0.0675, 0.1079, 0.8814], ["Y", 0.5981, 0.6814, 0.8224], ["O", 0.9353, 0.1285, 0.6813], ["O", 0.1032, 0.9855, 0.7426], ["Y", 0.0852, 0.8874, 0.9337], ["O", 0.5183, 0.5353, 0.631], ["O", 0.0684, 0.7939, 0.7891], ["O", 0.0842, 0.2107, 0.7296], ["Y", 0.4361, 0.8579, 0.9276], ["Y", 0.1232, 0.5667, 0.6456], ["Y", 0.3955, 0.5508, 0.8816], ["O", 0.6527, 0.0611, 0.7436], ["Y", 0.1139, 0.1601, 0.6522], ["Hf", 0.6874, 0.9189, 0.7663], ["Y", 0.3862, 0.5505, 0.7644], ["N", 0.8842, 0.9346, 0.7951], ["N", 0.5063, 0.118, 0.8778], ["O", 0.1828, 0.5197, 0.8911], ["Y", 0.6154, 0.6869, 0.7154], ["O", 0.8176, 0.6847, 0.8319], ["O", 0.3607, 0.9336, 0.6835], ["O", 0.3899, 0.849, 0.9723], ["N", 0.3711, 0.4924, 0.8327], ["O", 0.0445, 0.2198, 0.8227], ["Y", 0.7585, 0.2618, 0.7645], ["O", 0.9034, 0.9118, 0.9154], ["O", 0.656, 0.0061, 0.9159], ["O", 0.3188, 0.8586, 0.8515], ["Y", 0.636, 0.6694, 0.9377], ["N", 0.1762, 0.01, 0.9737], ["Y", 0.1337, 0.6786, 0.8732], ["O", 0.6295, 0.6665, 0.7757], ["Y", 0.063, 0.1541, 0.7763], ["O", 0.7046, 0.6096, 0.683], ["O", 0.4608, 0.6829, 0.9204], ["N", 0.0534, 0.9431, 0.6807], ["O", 0.9345, 0.4293, 0.6236], ["N", 0.9932, 0.5252, 0.8398], ["O", 0.7692, 0.3677, 0.8995], ["Y", 0.451, 0.9284, 0.7252], ["O", 0.8238, 0.4763, 0.785], ["Y", 0.0341, 0.9048, 0.8243], ["Hf", 0.5043, 0.9867, 0.8304], ["Hf", 0.8154, 0.5055, 0.8249], ["N", 0.414, 0.486, 0.7214], ["N", 0.2371, 0.842, 0.9109], ["O", 0.1501, 0.3391, 0.6275], ["Y", 0.3754, 0.4946, 0.6721], ["O", 0.7138, 0.1347, 0.8393], ["O", 0.1978, 0.3319, 0.9589], ["Y", 0.4583, 0.8459, 0.6504], ["Y", 0.7405, 0.1754, 0.8844], ["N", 0.8042, 0.8886, 0.7349], ["O", 0.9486, 0.6728, 0.7347], ["Y", 0.3581, 0.2848, 0.8189], ["O", 0.1723, 0.7842, 0.6245], ["O", 0.0281, 0.6749, 0.67], ["O", 0.6088, 0.7035, 0.8681], ["Y", 0.3532, 0.2811, 0.9421], ["Y", 0.0514, 0.6013, 0.7655], ["Hf", 0.254, 0.9751, 0.7703], ["Y", 0.1432, 0.4463, 0.8246], ["O", 0.5031, 0.7813, 0.7468], ["O", 0.8945, 0.9695, 0.8543], ["O", 0.6601, 0.3426, 0.6316], ["N", 0.9485, 0.1918, 0.9044], ["O", 0.3932, 0.1027, 0.7408], ["N", 0.2379, 0.0689, 0.6288], ["Y", 0.0698, 0.3817, 0.9304], ["Y", 0.574, 0.3496, 0.881], ["O", 0.607, 0.3855, 0.8363], ["O", 0.5046, 0.49, 0.9619], ["O", 0.8572, 0.6836, 0.6282], ["O", 0.8543, 0.6835, 0.9597], ["O", 0.3288, 0.6538, 0.6272], ["O", 0.8161, 0.3273, 0.6788], ["Y", 0.6904, 0.7356, 0.6477], ["O", 0.4256, 0.0348, 0.7987], ["O", 0.9398, 0.3911, 0.7427], ["O", 0.725, 0.5812, 0.9069], ["O", 0.6126, 0.3066, 0.9596], ["Hf", 0.9727, 0.0156, 0.7115], ["N", 0.5326, 0.7383, 0.6785], ["Y", 0.4091, 0.1289, 0.6576], ["O", 0.2426, 0.8103, 0.7456], ["Hf", 0.2974, 0.0025, 0.88], ["O", 0.8408, 0.1413, 0.7829], ["O", 0.1945, 0.0763, 0.7983], ["O", 0.0569, 0.8476, 0.8702], ["Hf", 0.8288, 0.0474, 0.8222], ["O", 0.9886, 0.4891, 0.9577], ["Y", 0.7614, 0.2139, 0.6411], ["Y", 0.3178, 0.2608, 0.7272], ["O", 0.416, 0.3849, 0.9029], ["O", 0.1689, 0.4766, 0.6811], ["Y", 0.9901, 0.3257, 0.7042], ["O", 0.8886, 0.1817, 0.9619], ["N", 0.5329, 0.0578, 0.6309], ["O", 0.255, 0.1382, 0.8553], ["O", 0.7009, 0.8639, 0.9618], ["Hf", 0.0542, 0.8568, 0.6424], ["Y", 0.7936, 0.4732, 0.9393], ["Y", 0.8662, 0.763, 0.7652], ["O", 0.6528, 0.8821, 0.6248], ["Hf", 0.8275, 0.0334, 0.9332], ["O", 0.3037, 0.321, 0.7743], ["Y", 0.8023, 0.5127, 0.6625], ["Y", 0.1117, 0.8118, 0.7077], ["N", 0.6054, 0.8903, 0.8117], ["Y", 0.8199, 0.7598, 0.8773], ["O", 0.9558, 0.9642, 0.6263], ["O", 0.1878, 0.5258, 0.7827], ["O", 0.3154, 0.26, 0.6786], ["O", 0.2153, 0.0903, 0.9122]]}, "definitions": "The barrier for holes is the channel's valence edge less the insulator's, and that for electrons is the insulator's conduction edge less the channel's. By our own rule, the glass's valence edge passes over one filled level for every 20 anions, which in oxides usually puts it 0.2 to 0.7 eV under the highest, and with nitrogen can put it further. Its conduction edge passes over up to as many empty levels that are spread over fewer than ten atoms.", "run_times": ["r²SCAN and HSE06 on the channel's crystal (4 atoms): 11 s on 16 vCPUs (Intel Xeon).", "melt, quench and vibrations of the glass with PET-MAD, 6 runs (98 atoms): 1,075 to 2,296 s each on 4 vCPUs (AMD EPYC, Intel Xeon).", "r²SCAN relaxation of the glass in the DFT code, 6 runs (98 atoms): 139 to 633 s each on 16 vCPUs (Intel Xeon).", "levels of the glass in the DFT code, once with HSE06 and twice with dielectric-dependent PBE0, 6 runs (98 atoms): 383 to 895 s each on 16 vCPUs (Intel Xeon).", "melt and quench of the insulator on the channel with PET-MAD, 10 runs (282 atoms): 648 to 1,760 s each on 16 vCPUs (AMD EPYC, Intel Xeon).", "r²SCAN relaxation of the stack in the DFT code, 10 runs (372 atoms): 588 to 2,062 s each on 16 vCPUs (Intel Xeon)."]}